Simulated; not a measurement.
{"material": "Ti₃Ga on β-Ga₂O₃(100)", "family": "contacts to zinc oxide and gallium oxide", "design": {"semiconductor": "beta-Ga2O3", "face": "(100)", "contact": "Ti3Ga"}, "name": "Ti₃Ga on β-Ga₂O₃(100)", "semiconductor": "beta-Ga2O3", "semiconductor_face": "(100)", "contact": "Ti3Ga", "contact_structure": "relaxed from COD 1523233", "contact_space_group": "P6_3/mmc", "spin": "none, so any magnetic order is left out", "terminating_element": null, "segregated_element": null, "method": "Periodic cells of alternating semiconductor and contact, each with two interfaces and its own orientation of the contact, which takes the strain. The learned potential PET-MAD chose each cell's endings and arrangement. The DFT code then relaxed all but the semiconductor's middle in r²SCAN (PAW, 480 eV). A barrier joins r²SCAN's Fermi level to the bulk's HSE06 band edges through the electrostatic potential in that middle. It and the interface energy are means of the cell's two interfaces. The interface energy is against the bulk semiconductor and the strained contact, whose strain energy is the learned potential's, at the chemical potentials given, which are in the middle of any range that is left free, and against the pure element for any added atoms. That with no reservoir has each cell at the potentials that favour it least, of those that the two crystals allow. A relaxation has settled once its forces are under 0.12 eV/Å and the next step promises under 0.03 eV, or once they are under 0.35 eV/Å and two steps have gained under 0.03 eV.", "check_against_measurements": {"summary": "This method failed its comparison with measurements on such contacts. Against published electron barriers of 28 contacts on ZnO and β-Ga₂O₃, it was 0.57 eV off (root mean square), and 0.28 eV too low on average. The difference between two contacts was 0.75 eV off, which is worse than the 0.25 eV of predicting none, as it makes barriers vary with the metal far more than measured ones do. Compounds and interface energies are unchecked. That comparison came before the search was made to favour stoichiometric faces, and a rerun of most of its cases was still worse than predicting none. The calculated gaps of ZnO and β-Ga₂O₃ are only 2.50 and 4.19 eV, against a measured 3.35 (as quoted in Allen's thesis, University of Canterbury, 2008) and 4.88 (as quoted by Mock et al., Physical Review B 96, 245205, 2017), so hole barriers are probably too low. So these values are this method's, and aren't known to be a real contact's.", "properties": {}}, "notes": ["every interface is clean and at 0 K; the search lets the outer 3 to 4 Å of each crystal mix, which for a reactive metal can take up most or all of the contact, as that may be only 11 Å thick", "the search is short and can miss the lowest arrangement, and the barriers have no image lowering or band bending", "the k-mesh is shifted to leave out the zone's centre, so states at a band's very edge aren't sampled; a negative barrier means that the Fermi level lies in the band, and its size is rough", "in choosing the cells, any more or less O than a stoichiometric face has was priced at whichever end of the semiconductor's range of chemical potentials favours it least"], "caution": "Some of these results are doubtful; see the notes after them.", "electron_barrier_eV": 0.05, "hole_barrier_eV": 4.13, "hse06_band_gap_eV": 4.19, "interface_energy_J_per_m2": -2.68, "interface_energy_with_no_reservoir_J_per_m2": -1.99, "values_are": "means over the cells", "cells_without_a_result": 0, "barrier_standard_error_eV": 0.27, "barrier_standard_error_is": "from the 0.27 eV by which such a contact's cells usually scatter", "chemical_potentials_against_the_elements_eV": {"Ga": -0.72, "O": -3.0, "Ti": -0.24}, "cells": [{"contact_face": "(10-10)", "contact_strains_percent": [2.2, -1.3], "area_angstrom2": 52.9, "formula": "Ga65O85Ti44", "electron_barrier_eV": 0.05, "hole_barrier_eV": 4.13, "interface_energy_J_per_m2": -2.68, "rough_electron_barriers_at_the_semiconductors_upper_and_lower_faces_from_the_field_in_its_middle_eV": [0.16, -0.05], "k_mesh": [6, 4, 1], "largest_force_eV_per_angstrom": 0.066, "relaxation_settled": true, "thickest_mixed_layer_angstrom": 2.5, "contact_atoms": 58, "contact_atoms_over_3.6_angstrom_from_the_semiconductors": 27, "structure_from_the_learned_potential": {"lattice_angstrom": [[0.0, 5.808, 0.0], [-9.115, 0.0, 0.0], [-0.917, 1.806, 44.618]], "species": ["Ga", "Ti", "Ti", "Ga", "Ti", "Ti", "Ti", "Ti", "Ga", "Ga", "Ga", "Ti", "O", "Ga", "Ti", "Ti", "Ti", "Ti", "O", "Ti", "Ti", "O", "O", "O", "O", "O", "O", "O", "O", "O", "O", "O", "Ga", "Ga", "Ga", "Ga", "Ga", "Ga", "O", "O", "O", "O", "O", "O", "Ga", "Ga", "Ga", "Ga", "Ga", "Ga", "O", "O", "O", "O", "O", "O", "O", "O", "O", "O", "O", "O", "Ga", "Ga", "Ga", "Ga", "Ga", "Ga", "O", "O", "O", "O", "O", "O", "Ga", "Ga", "Ga", "Ga", "Ga", "Ga", "O", "O", "O", "O", "O", "O", "O", "O", "O", "O", "O", "O", "Ga", "Ga", "Ga", "Ga", "Ga", "Ga", "O", "O", "O", "O", "O", "O", "Ga", "Ga", "Ga", "Ga", "Ga", "Ga", "O", "O", "O", "O", "O", "O", "O", "O", "O", "O", "O", "O", "Ga", "Ga", "Ga", "Ga", "Ga", "Ga", "O", "O", "O", "O", "O", "O", "Ga", "Ga", "Ga", "Ga", "Ga", "Ga", "O", "O", "O", "O", "O", "O", "O", "O", "O", "O", "Ti", "O", "O", "Ti", "Ti", "Ti", "Ti", "Ti", "Ti", "Ti", "Ga", "Ga", "Ga", "Ti", "Ga", "Ga", "Ti", "Ti", "Ti", "Ti", "Ti", "Ti", "Ti", "Ti", "Ti", "Ti", "Ga", "Ga", "Ga", "Ga", "Ti", "Ti", "Ti", "Ti", "Ti", "Ti", "Ti", "Ti", "Ti", "Ti", "Ti", "Ti", "Ga", "Ga"], "cartesian_positions_angstrom": [[-8.786, 0.049, -17.969], [-8.852, 2.947, -18.014], [-4.163, 2.942, -17.94], [-4.217, 0.046, -17.819], [-6.656, 4.356, -17.051], [-6.664, 1.545, -17.041], [-1.75, 4.448, -16.661], [-1.741, 1.482, -16.62], [-4.235, 1.681, -15.655], [-4.235, 4.165, -15.644], [-8.617, 2.95, -15.416], [-8.683, 0.036, -15.277], [-1.568, 0.034, -15.084], [-6.036, 0.035, -15.022], [-1.559, 4.481, -13.427], [-1.561, 1.367, -13.402], [-7.543, 1.472, -13.178], [-7.546, 4.401, -13.176], [-9.058, 0.03, -13.113], [-4.556, 1.428, -13.086], [-4.55, 4.446, -13.077], [-3.08, 0.027, -12.926], [-3.023, 2.934, -12.844], [-0.019, 2.936, -12.824], [-6.057, 2.938, -12.835], [-6.063, 0.028, -12.666], [-1.518, 1.583, -11.113], [-1.518, 4.273, -11.096], [-7.608, 1.618, -11.049], [-7.608, 4.247, -11.034], [-4.544, 1.635, -10.991], [-4.544, 4.23, -10.972], [-0.039, 2.93, -10.855], [-2.988, 2.93, -10.832], [-6.088, 2.931, -10.772], [-1.516, 0.029, -10.074], [-7.596, 0.032, -10.043], [-4.552, 0.032, -10.005], [-0.007, 0.053, -9.039], [-3.016, 0.056, -9.026], [-6.085, 0.056, -9.023], [-0.009, 2.904, -8.951], [-3.022, 2.903, -8.936], [-6.084, 2.902, -8.902], [-4.543, 2.927, -7.857], [-1.513, 2.93, -7.856], [-7.616, 2.928, -7.853], [-0.004, 5.758, -7.05], [-3.031, 5.756, -7.046], [-6.079, 5.752, -7.044], [-4.552, 4.552, -7.044], [-7.603, 4.55, -7.03], [-1.515, 4.545, -7.017], [-4.553, 1.341, -6.916], [-7.602, 1.341, -6.914], [-1.515, 1.344, -6.912], [-3.038, 0.15, -5.083], [0.0, 0.151, -5.082], [-6.076, 0.15, -5.086], [-3.038, 2.77, -4.931], [0.0, 2.77, -4.931], [-6.076, 2.77, -4.931], [-1.519, 1.561, -4.864], [-7.596, 1.561, -4.864], [-4.557, 1.561, -4.864], [-3.038, 4.38, -4.054], [0.0, 4.38, -4.054], [-6.076, 4.38, -4.054], [-1.519, 4.423, -3.02], [-7.596, 4.423, -3.02], [-4.557, 4.423, -3.02], [-1.519, 1.426, -2.931], [-7.596, 1.426, -2.931], [-4.557, 1.426, -2.931], [0.0, 1.469, -1.897], [-6.076, 1.469, -1.897], [-3.038, 1.469, -1.897], [-1.519, 4.288, -1.087], [-7.596, 4.288, -1.087], [-4.557, 4.288, -1.087], [0.0, 3.079, -1.02], [-6.076, 3.079, -1.02], [-3.038, 3.079, -1.02], [0.0, 5.69, -0.913], [-6.076, 5.69, -0.913], [-3.038, 5.69, -0.913], [-1.519, 4.504, 0.913], [-7.596, 4.504, 0.913], [-4.557, 4.504, 0.913], [-1.519, 1.308, 1.02], [-7.596, 1.308, 1.02], [-4.557, 1.308, 1.02], [0.0, 0.099, 1.087], [-6.076, 0.099, 1.087], [-3.038, 0.099, 1.087], [-1.519, 2.918, 1.897], [-7.596, 2.918, 1.897], [-4.557, 2.918, 1.897], [0.0, 2.961, 2.931], [-6.076, 2.961, 2.931], [-3.038, 2.961, 2.931], [0.0, 5.772, 3.02], [-6.076, 5.772, 3.02], [-3.038, 5.772, 3.02], [-7.596, 0.006, 4.054], [-4.557, 0.006, 4.054], [-1.519, 0.006, 4.054], [0.0, 2.826, 4.864], [-6.076, 2.826, 4.864], [-3.038, 2.826, 4.864], [-7.596, 1.616, 4.931], [-4.557, 1.616, 4.931], [-1.519, 1.616, 4.931], [-7.598, 4.235, 5.08], [-4.542, 4.235, 5.077], [-1.53, 4.236, 5.082], [-6.064, 3.052, 6.897], [-0.017, 3.048, 6.906], [-3.033, 3.034, 6.941], [-6.069, 5.64, 7.008], [-0.016, 5.654, 7.004], [-3.034, 5.65, 7.059], [-4.551, 4.44, 7.035], [-7.606, 4.452, 7.041], [-1.519, 4.439, 7.051], [-6.039, 1.459, 7.817], [-0.039, 1.46, 7.845], [-3.03, 1.457, 7.915], [-7.587, 1.494, 8.83], [-4.568, 1.461, 8.964], [-1.513, 1.463, 8.995], [-4.572, 4.334, 9.016], [-7.617, 4.346, 9.009], [-1.489, 4.344, 9.048], [-3.036, 4.313, 9.993], [-6.1, 4.391, 10.005], [-9.101, 4.388, 10.098], [-7.605, 1.482, 10.676], [-4.534, 1.495, 10.884], [-1.512, 1.525, 10.928], [-3.053, 2.746, 11.004], [-9.031, 0.198, 11.02], [-6.121, 0.175, 11.019], [-3.099, 0.042, 11.134], [-6.128, 2.791, 11.021], [-9.034, 2.768, 11.043], [-7.682, 4.391, 12.805], [-1.251, 4.376, 12.652], [-1.26, 1.427, 12.851], [-4.802, 1.487, 12.864], [-2.963, 4.95, 12.998], [-7.652, 1.502, 13.134], [-4.797, 4.371, 13.136], [-6.24, 3.027, 13.142], [-6.226, 5.814, 13.175], [-0.034, 2.948, 13.321], [-9.106, 5.805, 13.311], [-4.338, 1.542, 14.707], [-7.184, 1.678, 15.304], [-4.77, 4.385, 15.346], [-2.232, 3.071, 15.242], [-7.357, 4.614, 15.366], [-2.376, 5.776, 15.36], [-0.436, 4.695, 16.634], [-0.446, 1.839, 16.826], [-5.194, 2.063, 17.099], [-7.325, 0.405, 17.706], [-2.922, 3.723, 17.719], [-7.383, 3.316, 17.744], [-2.921, 0.792, 17.714], [-0.589, 0.388, 19.261], [-5.128, 0.413, 19.433], [-0.619, 3.266, 19.298], [-5.127, 3.364, 19.436], [-2.857, 4.853, 20.241], [-7.44, 4.796, 20.228], [-2.866, 1.933, 20.165], [-7.426, 1.882, 20.163], [-0.595, 4.781, 21.807], [-5.141, 4.789, 21.844], [-0.592, 1.856, 21.734], [-5.144, 1.871, 21.8], [-2.871, 3.358, 22.638], [-7.424, 3.362, 22.62], [-2.873, 0.437, 22.662], [-7.422, 0.401, 22.629], [-0.591, 3.326, 24.256], [-5.146, 3.333, 24.308], [-0.593, 0.381, 24.265], [-5.145, 0.384, 24.324], [-2.881, 1.873, 25.347], [-7.41, 1.864, 25.194], [-2.88, 4.771, 25.147], [-7.419, 4.764, 25.131]]}, "structure_relaxed_in_r2scan": {"lattice_angstrom": [[0.0, 5.808, 0.0], [-9.115, 0.0, 0.0], [-0.928, 1.785, 44.568]], "species": ["Ga", "Ti", "Ti", "Ga", "Ti", "Ti", "Ti", "Ti", "Ga", "Ga", "Ga", "Ti", "O", "Ga", "Ti", "Ti", "Ti", "Ti", "O", "Ti", "Ti", "O", "O", "O", "O", "O", "O", "O", "O", "O", "O", "O", "Ga", "Ga", "Ga", "Ga", "Ga", "Ga", "O", "O", "O", "O", "O", "O", "Ga", "Ga", "Ga", "Ga", "Ga", "Ga", "O", "O", "O", "O", "O", "O", "O", "O", "O", "O", "O", "O", "Ga", "Ga", "Ga", "Ga", "Ga", "Ga", "O", "O", "O", "O", "O", "O", "Ga", "Ga", "Ga", "Ga", "Ga", "Ga", "O", "O", "O", "O", "O", "O", "O", "O", "O", "O", "O", "O", "Ga", "Ga", "Ga", "Ga", "Ga", "Ga", "O", "O", "O", "O", "O", "O", "Ga", "Ga", "Ga", "Ga", "Ga", "Ga", "O", "O", "O", "O", "O", "O", "O", "O", "O", "O", "O", "O", "Ga", "Ga", "Ga", "Ga", "Ga", "Ga", "O", "O", "O", "O", "O", "O", "Ga", "Ga", "Ga", "Ga", "Ga", "Ga", "O", "O", "O", "O", "O", "O", "O", "O", "O", "O", "Ti", "O", "O", "Ti", "Ti", "Ti", "Ti", "Ti", "Ti", "Ti", "Ga", "Ga", "Ga", "Ti", "Ga", "Ga", "Ti", "Ti", "Ti", "Ti", "Ti", "Ti", "Ti", "Ti", "Ti", "Ti", "Ga", "Ga", "Ga", "Ga", "Ti", "Ti", "Ti", "Ti", "Ti", "Ti", "Ti", "Ti", "Ti", "Ti", "Ti", "Ti", "Ga", "Ga"], "cartesian_positions_angstrom": [[-8.772, 0.038, -17.909], [-8.844, 2.933, -17.959], [-4.203, 2.938, -17.913], [-4.225, 0.036, -17.746], [-6.656, 4.36, -16.972], [-6.658, 1.522, -16.964], [-1.728, 4.421, -16.592], [-1.729, 1.47, -16.576], [-4.223, 1.7, -15.594], [-4.219, 4.163, -15.591], [-8.596, 2.944, -15.357], [-8.65, 0.036, -15.193], [-1.544, 0.035, -15.04], [-5.998, 0.031, -14.924], [-1.547, 4.454, -13.431], [-1.545, 1.412, -13.409], [-7.548, 1.464, -13.148], [-7.549, 4.412, -13.146], [-9.086, 0.03, -13.011], [-4.576, 1.384, -13.063], [-4.575, 4.49, -13.06], [-3.063, 0.03, -12.883], [-2.993, 2.939, -12.798], [-0.045, 2.94, -12.77], [-6.051, 2.939, -12.738], [-6.106, 0.032, -12.443], [-1.517, 1.601, -11.011], [-1.518, 4.264, -10.983], [-7.636, 1.644, -10.961], [-7.635, 4.229, -10.946], [-4.526, 1.646, -10.924], [-4.528, 4.226, -10.91], [-0.045, 2.935, -10.812], [-2.989, 2.935, -10.821], [-6.086, 2.935, -10.762], [-1.518, 0.036, -10.026], [-7.588, 0.036, -10.038], [-4.562, 0.036, -9.999], [0.005, 0.053, -8.986], [-3.032, 0.056, -8.973], [-6.085, 0.056, -8.974], [-0.011, 2.91, -8.878], [-3.025, 2.911, -8.881], [-6.082, 2.91, -8.864], [-4.545, 2.934, -7.844], [-1.52, 2.937, -7.829], [-7.611, 2.935, -7.835], [-0.0, 5.75, -7.046], [-3.036, 5.749, -7.039], [-6.079, 5.746, -7.036], [-4.557, 4.541, -6.966], [-7.599, 4.54, -6.957], [-1.518, 4.543, -6.952], [-4.556, 1.344, -6.874], [-7.599, 1.343, -6.87], [-1.518, 1.342, -6.866], [-3.041, 0.161, -5.038], [0.001, 0.162, -5.038], [-6.075, 0.161, -5.04], [-3.038, 2.77, -4.931], [0.0, 2.77, -4.931], [-6.076, 2.77, -4.931], [-1.519, 1.561, -4.864], [-7.596, 1.561, -4.864], [-4.557, 1.561, -4.864], [-3.038, 4.38, -4.054], [0.0, 4.38, -4.054], [-6.076, 4.38, -4.054], [-1.519, 4.423, -3.02], [-7.596, 4.423, -3.02], [-4.557, 4.423, -3.02], [-1.519, 1.426, -2.931], [-7.596, 1.426, -2.931], [-4.557, 1.426, -2.931], [0.0, 1.469, -1.897], [-6.076, 1.469, -1.897], [-3.038, 1.469, -1.897], [-1.519, 4.288, -1.087], [-7.596, 4.288, -1.087], [-4.557, 4.288, -1.087], [0.0, 3.079, -1.02], [-6.076, 3.079, -1.02], [-3.038, 3.079, -1.02], [0.0, 5.69, -0.913], [-6.076, 5.69, -0.913], [-3.038, 5.69, -0.913], [-1.519, 4.504, 0.913], [-7.596, 4.504, 0.913], [-4.557, 4.504, 0.913], [-1.519, 1.308, 1.02], [-7.596, 1.308, 1.02], [-4.557, 1.308, 1.02], [0.0, 0.099, 1.087], [-6.076, 0.099, 1.087], [-3.038, 0.099, 1.087], [-1.519, 2.918, 1.897], [-7.596, 2.918, 1.897], [-4.557, 2.918, 1.897], [0.0, 2.961, 2.931], [-6.076, 2.961, 2.931], [-3.038, 2.961, 2.931], [0.0, 5.772, 3.02], [-6.076, 5.772, 3.02], [-3.038, 5.772, 3.02], [-7.596, 0.006, 4.054], [-4.557, 0.006, 4.054], [-1.519, 0.006, 4.054], [0.0, 2.826, 4.864], [-6.076, 2.826, 4.864], [-3.038, 2.826, 4.864], [-7.596, 1.616, 4.931], [-4.557, 1.616, 4.931], [-1.519, 1.616, 4.931], [-7.596, 4.223, 5.032], [-4.547, 4.224, 5.032], [-1.526, 4.224, 5.036], [-6.07, 3.048, 6.858], [-0.008, 3.045, 6.861], [-3.034, 3.038, 6.886], [-6.075, 5.648, 6.938], [-0.004, 5.655, 6.935], [-3.032, 5.656, 6.98], [-4.552, 4.449, 7.031], [-7.602, 4.448, 7.035], [-1.516, 4.446, 7.047], [-6.053, 1.45, 7.808], [-0.022, 1.449, 7.826], [-3.027, 1.452, 7.887], [-7.588, 1.49, 8.813], [-4.569, 1.451, 8.888], [-1.501, 1.457, 8.915], [-4.574, 4.338, 8.966], [-7.613, 4.338, 8.968], [-1.49, 4.338, 8.99], [-3.036, 4.307, 9.979], [-6.095, 4.378, 9.99], [-9.105, 4.372, 10.071], [-7.609, 1.473, 10.7], [-4.522, 1.482, 10.844], [-1.521, 1.502, 10.895], [-3.046, 2.707, 10.865], [-9.045, 0.187, 10.94], [-6.106, 0.182, 10.928], [-3.067, 0.079, 10.982], [-6.096, 2.766, 10.938], [-9.069, 2.755, 10.991], [-7.654, 4.384, 12.655], [-1.303, 4.372, 12.671], [-1.399, 1.296, 12.801], [-4.726, 1.415, 12.808], [-2.852, 5.339, 13.009], [-7.66, 1.497, 12.959], [-4.682, 4.472, 13.006], [-6.162, 3.027, 13.094], [-6.216, 5.792, 13.112], [0.005, 2.994, 13.266], [-9.081, 5.758, 13.282], [-4.417, 1.486, 14.736], [-7.219, 1.673, 15.176], [-4.718, 4.22, 15.072], [-2.306, 3.14, 15.389], [-7.366, 4.55, 15.248], [-2.38, 5.913, 15.485], [-0.425, 4.671, 16.623], [-0.321, 1.788, 16.673], [-5.272, 2.172, 17.062], [-7.3, 0.394, 17.682], [-3.385, 4.598, 17.634], [-7.441, 3.318, 17.803], [-2.836, 1.612, 17.705], [-0.596, 0.42, 19.171], [-5.056, 0.4, 19.396], [-0.69, 3.218, 19.191], [-5.14, 3.306, 19.461], [-2.852, 4.791, 20.213], [-7.48, 4.739, 20.225], [-2.877, 1.87, 20.299], [-7.45, 1.836, 20.145], [-0.614, 4.743, 21.794], [-5.153, 4.76, 21.835], [-0.596, 1.835, 21.727], [-5.172, 1.84, 21.819], [-2.877, 3.323, 22.64], [-7.439, 3.327, 22.625], [-2.883, 0.39, 22.674], [-7.453, 0.358, 22.629], [-0.606, 3.295, 24.275], [-5.148, 3.312, 24.29], [-0.608, 0.352, 24.29], [-5.16, 0.338, 24.296], [-2.889, 1.83, 25.374], [-7.39, 1.831, 25.178], [-2.897, 4.736, 25.175], [-7.436, 4.728, 25.131]]}}], "notes_on_the_results": {"notes": ["in cell 1 one or more of the contact's atoms have at least four O neighbours, as in their oxide, which the mixed layer's thickness can miss; the barrier is that of this reacted interface", "at electron barriers under 0.31 eV the Fermi level is inside r²SCAN's own conduction band, whose electrons may hold the barrier up", "in its cell the two crystals have mixed, so the interface isn't abrupt: the barrier there is that of the mixed layer found, and not of the contact's own crystal and face, and the interface energy includes the heat of that reaction, as far as this thin cell and short search let it go", "the search could add or remove atoms at the chemical potentials given, as if from a reservoir, and the interface energy includes what that gained; had the two crystals been their only source, with pure elements left over, the same cells would give −1.99 J/m², or less if those elements reacted in turn", "the valence edge is the highest level on the k-mesh, without spin–orbit coupling, so the gap and the hole barrier may be a little over this method's converged values"]}, "run_times": ["structure search with the learned potential PET-MAD (194 atoms): 933 s on 16 vCPUs (Intel Xeon).", "r²SCAN relaxation (194 atoms): 568 s on 16 vCPUs (AMD EPYC).", "r²SCAN single point (194 atoms): 867 s on 60 vCPUs (AMD EPYC)."]}